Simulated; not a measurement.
{"formula": "Ho2Mo2C3", "space_group": "C2/m", "property": "phonon-limited electrical resistivity", "method": {"name": "Harmonic phonons and their coupling to the electrons by linear response in r²SCAN, without spin–orbit coupling, and then the Boltzmann equation, whose result our own script scales to the converged plasma energy", "program": "our DFT code", "known_error": "In our tests it gave 0.35 to 1.6 times the measured resistivities of 37 compounds, and typically 0.85 times, but no crystal in those tests has 4f moments."}, "notes": ["The mesh of phonons stands for a supercell 13 Å wide. The electrons' smearing of 0.4 eV, with which the phonons were calculated, can hide a weak charge-density wave. For the sums over the Fermi surface, the phonons and their coupling were interpolated onto a much denser mesh.", "The resistivity that is given without an axis is the inverse of the conductivity's mean over directions, the mean free path is a mean too, and the plasma energy a root mean square.", "The 4f moments of Ho, which would scatter the carriers too, are left out.", "In our tests on 20 superconductors, λ in r²SCAN was typically 1.5 times the value inferred from experiment.", "The remaining notes are on the crystal's structure and ground state.", "Ho is calculated as trivalent, with its 4f electrons held in the core, so their moment and levels are left out. Its PAW file is pslibrary's, regenerated with an added f projector that was set by agreement with VASP."], "caution": "Some of these results are doubtful; see the notes after them.", "values": {"resistivity_300K_microohm_cm": 64, "principal_resistivity_300K_microohm_cm": [46, 66, 100], "directions_of_principal_resistivity": ["at 31° to c", "along b", "at 49° to a"], "resistivity_rise_300K_percent_per_K": 0.45, "resistivity_77K_microohm_cm": 6.8, "resistivity_of_8nm_wire_along_best_of_three_axes_300K_microohm_cm": 99, "current_weighted_mean_free_path_300K_nm": 4.7, "drude_lifetime_300K_fs": 11, "electronic_thermal_conductivity_by_wiedemann_franz_300K_W_per_m_K": 11, "plasma_energy_eV": 2.6, "principal_plasma_energy_eV": [2.0, 2.5, 3.1], "directions_of_principal_plasma_energy": ["at 51° to a", "along b", "at 33° to c"], "root_mean_square_fermi_speed_1e6_m_per_s": 0.3, "states_of_both_spins_at_fermi_level_per_eV_per_atom": 0.42, "electron_phonon_coupling_lambda": 0.47, "transport_electron_phonon_coupling": 0.51, "phonon_energy_below_which_half_of_the_transport_coupling_lies_meV": 26, "phonon_energy_below_which_half_of_the_resistivity_at_77K_lies_meV": 15}, "structure": {"cell": {"a": 11.26, "b": 3.376, "c": 5.662, "beta": 107.89}, "sites": [["Ho", "4i", 0.3862, 0, 0.6799], ["Mo", "4i", 0.1499, 0, 0.8743], ["C", "2a", 0, 0, 0], ["C", "4i", 0.2719, 0, 0.2426]], "relaxed_in": "r²SCAN", "starting_structure": "a calculated one from the Materials Project"}, "ground_state": {"method": "r²SCAN", "program": "our DFT code", "energy_above_hull_meV_per_atom": 31, "magnetic_order_without_4f_moments": "none"}, "notes_on_the_results": {"notes": ["The density of states is averaged over much less than 0.1 eV, and a mean over that range differs from it.", "In μΩ cm, the resistivity is 1207 times the transport coupling, λ_tr, over the square of the plasma energy in eV, times 0.82 for how fully 300 K excites the phonons, and times 0.87 for the rest: the current favours the states that scatter least, and the bands change within kT of the Fermi level. The rise with temperature and the value at 77 K are by Ziman's formula, which at 77 K lay 10 to 80% above the full Boltzmann equation in our tests.", "The wire is a square one along b, the best of three directions at right angles, whose walls scatter every electron diffusely. Wires in other directions may differ: in our two tests on cubic metals, they gave up to 7% more in NiAl, and about twice as much in ReO₃.", "The mean free path isn't scaled to the converged plasma energy, and its convergence with the mesh for the Fermi surface wasn't checked. With an eighth of the points on the mesh for the Fermi surface, the resistivity comes out within 1%, and the wire's differs by under 1%. The full mesh's density of states is within 3% of the converged one. The phonons' own mesh wasn't refined. At q = (0, 0, 0.5), q = (0.5, 0.5, 0) and q = (1, 0, −0.5) in the reciprocal axes of the cell that is given, where a distortion would double the primitive cell, the phonons are merely interpolated, so an instability there could be missed.", "The remaining notes are on the crystal's structure and ground state.", "The crystal lies 31 meV per atom above another structure of this formula, a measured one (COD 1521828) in space group C2/m too but with its atoms arranged differently."]}, "run_times": {"this_property": ["Our DFT code, r²SCAN single point (7 atoms, 96 k-points): 8 s on 4 vCPUs (Intel Xeon).", "Our DFT code, r²SCAN single point (7 atoms, 972 k-points): 5 s on 16 vCPUs (AMD EPYC).", "Our DFT code, r²SCAN relaxation (7 atoms, 432 k-points, 3 steps): 4 s on 16 vCPUs (AMD EPYC).", "Our DFT code, r²SCAN DFPT electron–phonon coupling with its ground state, Boltzmann resistivity and Eliashberg equations (7 atoms, 432 k-points, 16-point q-mesh, 8,192-point fine k- and q-mesh): 46 min on 60 vCPUs (Intel Xeon).", "Together these used 46 vCPU-hours."]}}